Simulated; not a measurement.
{"formula": "Tl2MnCrBr6", "space_group": "I4/m", "property": "effective masses", "method": {"name": "r²SCAN+U+rVV10 without spin–orbit coupling or phonons, as the bare bands' conductivity masses, averaged over each edge's carriers at 300 K", "program": "The DFT code and BoltzTraP2 26.3.1", "known_error": "We have no test on magnets, whose masses depend strongly on the functional and the U."}, "notes": ["A carrier's mass is the harmonic mean over directions.", "The distance to the next band is the least at one k-point, among the states within 0.1 eV of the edge.", "The moments are held in their order, which a real crystal may have lost at 300 K. Another order, even of nearly the same energy, can halve or double a heavy mass.", "These masses can depend strongly on the U, and with the same U two codes differed by a quarter in one of our tests. Real carriers in such a crystal may hop as small polarons, which are left out.", "The remaining notes are on the crystal's structure and ground state.", "In our tests on five chlorides and bromides, the gap in r²SCAN with a U was up to 1.5 eV too narrow.", "r²SCAN+U+rVV10 can choose the wrong magnetic order, or give one to a crystal that really has none.", "With a U, an order of the d orbitals can distort a crystal far more than it really does."], "caution": "Some of these results are doubtful; see the notes after them.", "structure": {"cell": {"a": 7.151, "c": 11.214}, "sites": [["Tl", "4d", 0, 0.5, 0.25], ["Mn", "2a", 0, 0, 0], ["Cr", "2b", 0, 0, 0.5], ["Br", "4e", 0, 0, 0.2362], ["Br", "8h", 0.194, 0.3199, 0]], "relaxed_in": "r²SCAN+U+rVV10 (U = 1.7 eV on Mn and 1 eV on Cr)", "starting_structure": "a calculated one from the Alexandria database"}, "values": {"electron_mass_mₑ": 2.8, "electron_masses_by_direction_mₑ": {"in the ab plane": 2.1, "along c": 9.5}, "electron_density_of_states_mass_mₑ": 2.5, "effective_density_of_conduction_states_at_300_K_per_cm3": 1e+20, "distance_to_the_next_conduction_band_of_its_spin_eV": 1.37, "hole_mass_mₑ": 2.2, "hole_masses_by_direction_mₑ": {"in the ab plane": 9.7, "along c": 0.84}, "hole_density_of_states_mass_mₑ": 3.0, "effective_density_of_valence_states_at_300_K_per_cm3": 1.3e+20, "distance_to_the_next_valence_band_of_its_spin_eV": 0.65}, "ground_state": {"method": "r²SCAN+U+rVV10", "program": "dft", "energy_above_hull_meV_per_atom": 33, "magnetic_order": "antiferromagnetic"}, "notes_on_the_results": {"notes": ["The gap of these bands, 1.33 eV, is well under HSE06's, 2.72, but HSE06 can overstate the gaps of such compounds, so either may be the nearer.", "The magnetic cell is twice as large as the crystal's primitive cell. That folds the bands, so the next band can be the same one, brought from another wavevector.", "The remaining notes are on the crystal's structure and ground state.", "The crystal's relaxation began in space group R-3 with 10 atoms in the primitive cell, and didn't keep that symmetry, though it ended within 0.03 Å of some that it had lacked."]}, "run_times": {"this_property": ["r²SCAN+U+rVV10 single point with band energies, 5 runs (20 atoms, 90 k-points, spin-polarised): from 62 s (bands at 50 k-points) to 2.3 min (bands at 273 k-points) on 16 vCPUs, summing to 7.3 min.", "BoltzTraP2, band interpolation and Boltzmann transport (20 atoms, 4 bands, 566 irreducible k-points): 4 s on 4 vCPUs (AMD EPYC).", "Together these used 1.9 vCPU-hours."]}}